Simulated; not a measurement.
{"formula": "La2MnFeSi4", "space_group": "Amm2", "property": "relaxed structure and formation energy", "method": {"name": "r²SCAN", "program": "dft", "known_error": "On magnetic metals in our tests, it missed measured formation enthalpies by 0.08 eV per atom and volumes by 2% on average. Its competing phases and elements may have used any of our builds. Put on one zero, their energies agreed within 0.13 meV per atom in nine of ten, but about one magnetic run in fifty ended in another state."}, "notes": ["A learned potential took the relaxation's first steps, and DFT finished it. No distortion of lower symmetry was looked for, except any that an order of spins or orbitals brings, so the crystal may be unstable against one.", "The hull is built from a list of measured and predicted phases of these elements, in the same method. Most of those were relaxed by a learned potential and then loosely by DFT, which in a few left the potential's cell as it was.", "In our tests the cohesive energies of 22 transition metals missed by 0.4 eV per atom on average, and a compound carries its elements' errors in proportion.", "The states at the Fermi level are averaged over about 0.1 eV.", "A label such as La1 counts that element's sites, in the structure's order.", "Our list of phases has no other structure of this formula, so none was compared.", "r²SCAN puts the magnetic metals Cr, Fe and Co too low in energy beside many of their compounds, so one that has been made can seem unstable, most of all where that element is among its competing phases. In our tests, the formation energies of CoSb, Co₂P, Zr₂Co, HfCo₂, FeGe, FeSi and Cr₃Si lay about 0.1 to 0.2 eV per atom above measured ones, but those of Pt's alloys with Cr or Fe (CrPt₃, FePt, FePt₃ and Fe₃Pt) lay about as far below.", "r²SCAN can give a metal moments that are too large, or that the real one lacks, and can choose the wrong order."], "caution": "Some of these results are doubtful; see the notes after them.", "structure": {"cell": {"a": 4.128, "b": 4.26, "c": 17.346}, "sites": [["La", "2a", 0, 0, 0], ["La", "2b", 0.5, 0, 0.2055], ["Mn", "2a", 0, 0, 0.3522], ["Fe", "2b", 0.5, 0, 0.8529], ["Si", "2a", 0, 0, 0.6376], ["Si", "2a", 0, 0, 0.7828], ["Si", "2b", 0.5, 0, 0.4241], ["Si", "2b", 0.5, 0, 0.5675]], "relaxed_in": "r²SCAN", "before_relaxation": {"source": "a calculated one from the Open Quantum Materials Database", "space_group": "Amm2", "cell": {"a": 4.027, "b": 4.155, "c": 17.378}, "sites": [["La", "2a", 0, 0, 0], ["La", "2b", 0.5, 0, 0.2086], ["Mn", "2a", 0, 0, 0.3538], ["Fe", "2b", 0.5, 0, 0.8547], ["Si", "2a", 0, 0, 0.641], ["Si", "2a", 0, 0, 0.7883], ["Si", "2b", 0.5, 0, 0.4217], ["Si", "2b", 0.5, 0, 0.5668]]}}, "values": {"formation_energy_eV_per_atom": -0.608, "energy_above_hull_meV_per_atom": 15, "cohesive_energy_eV_per_atom": 4.91, "band_gap_eV": 0.0, "states_at_fermi_level_per_eV_per_atom": 0.42, "unenhanced_sommerfeld_coefficient_mJ_per_K2_per_mol_of_atoms": 0.99, "density_g_per_cm3": 5.45, "volume_Å3_per_atom": 19.07, "magnetic_order": "antiferromagnetic", "kind_of_order_is_decided_in_this_method": false, "net_moment_μB_per_formula_unit": 0.0, "dimensions_of_bonding": 3, "is_polar": true, "nearest_neighbours_Å": {"Fe–Si": 2.4, "Si–Si": 2.4, "Mn–Si": 2.41, "La–Si": 3.19}, "neighbours": {"La1 and La2": "10 Si at 3.19 to 3.26 Å, 2 Fe at 3.28 to 3.33 Å and 2 Mn at 3.28 to 3.33 Å [1 more Si at 3.77 to 3.79 Å]", "Mn": "4 Si (2 at 2.41 and 2 at 2.45 Å), 4 Fe at 2.97 Å and 4 La (2 at 3.28 and 2 at 3.33 Å)", "Fe": "4 Si (2 at 2.40 and 2 at 2.46 Å), 4 Mn at 2.97 Å and 4 La (2 at 3.28 and 2 at 3.33 Å)", "Si1 and Si4": "3 Si at 2.40 to 2.52 Å and 6 La at 3.19 to 3.20 Å", "Si2 and Si3": "2 Fe at 2.40 to 2.46 Å, 2 Mn at 2.41 to 2.45 Å, 1 Si at 2.49 to 2.52 Å and 4 La at 3.25 to 3.26 Å [1 more La at 3.77 to 3.79 Å]"}, "lowest_mixture_of_other_formulas": [{"formula": "La6Si11", "space_group": "P2_1/c", "share_of_atoms": 0.438, "formation_energy_eV_per_atom": -0.733, "structure_is_by_analogy": true}, {"formula": "LaMn2Si2", "space_group": "I4/mmm", "share_of_atoms": 0.312, "formation_energy_eV_per_atom": -0.631, "structure_is_from": "the Materials Project"}, {"formula": "LaFe3Si2", "space_group": "P6_3/mmc", "share_of_atoms": 0.199, "formation_energy_eV_per_atom": -0.456, "structure_is_from": "Alexandria"}, {"formula": "FeSi", "space_group": "P2_13", "share_of_atoms": 0.051, "formation_energy_eV_per_atom": -0.276, "structure_is_from": "the Materials Project"}], "energy_above_that_mixture_meV_per_atom": 15}, "notes_on_the_results": {"notes": ["The formation energy is relative to double hcp La, antiferromagnetic δ-Mn (lower in r²SCAN than its usual form), ferromagnetic bcc Fe and diamond Si.", "The magnetic order is undecided, since the lowest states are too close to rank with confidence.", "Against the structure on which the magnetic orders were first compared, the lowest one's relaxation strains the crystal by up to 1.8% and shifts atoms by up to 0.06 Å."]}, "run_times": {"relaxation_and_ground_state": ["The learned potential PET-OMat, first guess at the structure, which DFT may not use (8 atoms): 8 s on 4 vCPUs (AMD EPYC).", "r²SCAN single point, 6 runs (8 atoms, spin-polarised): from 15 s (64 k-points) to 25 s (270 k-points, light settings) on 4 vCPUs (AMD EPYC), summing to 2.2 min.", "r²SCAN single point, 15 runs (spin-polarised): from 12 s (16 atoms, 160 k-points, light settings) to 57 s (32 atoms, 120 k-points, light settings) on 16 vCPUs (AMD EPYC), summing to 5.9 min.", "r²SCAN relaxation, 3 runs (spin-polarised): from 24 s (8 atoms, 270 k-points, 7 steps) to 34 s (16 atoms, 160 k-points, 6 steps) on 16 vCPUs (AMD EPYC), summing to 89 s.", "r²SCAN single point with band energies (16 atoms, 288 k-points, bands at 170 k-points, spin-polarised): 56 s on 16 vCPUs (AMD EPYC).", "Together these used 2.4 vCPU-hours."]}}